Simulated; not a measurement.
{"fragment": "Al", "formula": "Al", "covered_by": "Cl*, 8 in the cell, or 7.8 a nm²", "face": "IrAl(110)", "about": "Part of a network of reactions for the thermal atomic layer deposition of IrAl on itself. The slab was cut from the crystal at rev-vdW-DF2's lattice (a = 3.006 Å), and is 6.5 Å thick, with its lowest 50% of atoms held and Al and Ir outermost. In rev-vdW-DF2 it had the lowest surface energy, by only 1 to 3%, of 8 endings of 5 low-index faces that aren't polar, each in its smallest cell, at chemical potentials midway between those of the film's equilibria with its two neighbouring solids. In rev-vdW-DF2's tests of this slab with Cl, CO and an adatom, a finer k-mesh than the energies' moved an energy of adsorption by up to 0.04 eV (2.2%), a wider cell (where the site was the same) by 0.02 eV (1.0%), and more held layers by 0.08 eV (4.1%), where the percentages are of those energies' mean size.", "method": "Plane-wave PAW DFT in our DFT code. rev-vdW-DF2 made the structures and vibrations, from starts that learned potentials proposed, and r²SCAN+rVV10, optB88-vdW and RPBE are single points on those structures. optB88-vdW is close kin to rev-vdW-DF2, so their agreement shows little. RPBE has no dispersion, so it binds large fragments too weakly, to the slab and to each other. A star marks what is adsorbed. Energies are electronic, with no zero-point energy unless they say so. PET-MAD ran with D3 dispersion. The slab is Al32Ir32, with its lowest 32 atoms held, in a cell of 1.02 nm² by 22.5 Å, with a dipole correction. Its k-mesh is 2×2 shifted for structures and 3×3 for energies, which are extrapolated from a Gaussian smearing of 0.2 eV. Each energy had a search for lower electronic states. rev-vdW-DF2's also tested for a magnet, and the other methods have spin only where it found one. In a bond or a structure the slab's atoms are marked (s) and the layer's (l), and z is from the slab's highest atom under the layer alone. Atoms count as bonded within 1.22 times the sum of their covalent radii plus 0.1 Å, and hollows of different stacking aren't told apart. Wavenumbers are with the slab held still, so by the reduced mass the stretch of a bond to one of its atoms is too low, by up to about half where that atom is much the lighter. The layer is held still too, so the stretch of a heavy atom's bond to one of its light atoms can be several times too low. The layer's copies are spectators, and whatever the equation names is added to them. Every structure has that same count, which stay whole on the slab but are arranged anew, and its energy is taken against the layer alone, as its own search arranged it, which needn't be the lowest way. What is added can squeeze the spectators into the rest of a small cell, which can cost more than on a wide face at this coverage. Only a metal atom that is added, bare or in a complex, may bond to spectators, and not if one of its ligands is their like. Any other bond to one counts as another species, and so as another step. Whether such a layer would form, or last at a process's temperature, isn't tested here.", "the_layer_alone_in_rev-vdW-DF2": {"copies_by_their_bonds": {"Cl to 2 Al and 1 Ir": 8}}, "known_errors": ["Against 9 binding energies of H, O and small molecules on Ru, Rh and Ir, derived from measurements, the mean absolute error was 0.33 eV (29% of the mean size) in rev-vdW-DF2, 0.49 (43%) in r²SCAN+rVV10, 0.33 (29%) in optB88-vdW and 0.29 (25%) in RPBE. In rev-vdW-DF2, all of them were too strong. RPBE's error is mostly that of NH₃ and two alkanes, which it binds too weakly or not at all. In rev-vdW-DF2, 7 differences between them of over 0.2 eV (0.61 on average) were 25% off, and 100% had the right sign. So rev-vdW-DF2 missed our pass mark (0.2 eV and 25%, with differences under 50% off and 85% right in sign). Trends between faces are barely tested. No measured case had a halogen, a precursor or a large ligand, or was on Mo or a compound.", "That check is of clean faces. Among spectators only two values were checked, water's binding among O on Ru and CO's barrier to burning among O on Rh (with 0.44 of a layer, against the measured 0.5), and the mean absolute error was 0.18 eV (20% of the mean size) in rev-vdW-DF2, 0.33 (37%) in r²SCAN+rVV10, 0.18 (21%) in optB88-vdW and 0.27 (30%) in RPBE. These are too few for a pass.", "A lower arrangement may exist. A fragment that is no step's reactant has seldom had such a start.", "Of 161 random states and tops on covered faces, a search twice as long from another seed found one lower by over 0.1 eV for 29 (18%), by 1.12 eV at most, and only a higher one for 25. It found one for 1 of the 2 that had none.", "In 14 random cases with no spin in the narrower cells, VASP's r²SCAN+rVV10 gave the saddles' heights over their two ends within 0.008 eV of this program's on average (1.0% of their mean size), and 0.04 eV at worst."], "search": "The learned potential PET-MAD relaxed 64 starts, and then 48 changes to the lowest. Some were set aside, as a spectator rose out of contact with the slab (54 starts). Another learned potential relaxed the lowest again. DFT relaxed 5 of the proposed structures.", "reaction": "Al(solid) → Al*", "its_energy_eV": {"covered": {"rev-vdW-DF2": 0.93, "r²SCAN+rVV10": 1.16, "optB88-vdW": 0.74, "RPBE": 1.26, "range": "0.52 eV, 51% of their mean size (0.42 eV without RPBE)", "signs": "agree"}, "clean": {"rev-vdW-DF2": -0.88, "r²SCAN+rVV10": -0.91, "optB88-vdW": -0.91, "RPBE": -0.67}}, "rise_from_the_clean_face_eV": {"rev-vdW-DF2": 1.81, "r²SCAN+rVV10": 2.07, "optB88-vdW": 1.66, "RPBE": 1.93, "range": "0.41 eV, 22% of their mean size (0.41 eV without RPBE)", "signs": "agree"}, "in_rev-vdW-DF2": {"bonded": "Al to 2 Al and 2 Ir", "bonded_on_the_clean_face": "Al to 2 Al and 2 Ir", "bonds_to_the_slab_Å": {"Al1–Ir(s)": [2.41, 2.41], "Al1–Al(s)": [2.83, 2.92]}, "bader_charge_e": 1.26, "work_function_eV": {"the_layer_alone": 5.58, "with_it": 5.41}, "wavenumbers_cm-1": "157 222 314", "to_the_nearest_spectators_Å": ["Al1–Cl(l) 3.57", "Al1–Cl(l) 3.57", "Al1–Cl(l) 3.71"], "structure_Å": "Al1 0.00 0.00 1.53; Al(s) -1.89 1.33 -0.25; Al(s) 1.72 -1.21 -0.36; Ir(s) -0.90 -1.23 -0.33; Ir(s) 0.86 1.26 -0.33; Cl(l) -3.53 0.52 1.71; Cl(l) -1.67 3.15 1.71; Cl(l) 3.64 -0.61 1.89"}, "doubts": ["Some of these results are doubtful; see the notes after them."], "notes_on_the_results": {"doubts": ["Al*, with the layer, moves an atom of the slab by about 0.81 Å, so it doesn't simply lie on the face as that was cut.", "In rev-vdW-DF2 4 of 5 starts of Al* didn't stay as they were. The lowest of those bonded to a spectator, or changed or pushed off one, 2.95 eV below the given state, which may be short-lived."]}, "run_times": ["a search for a fragment's layers with the learned potential PET-MAD (80 atoms): 2,032 s on 16 vCPUs (AMD EPYC).", "anneals by molecular dynamics, and relaxations with a learned potential, and not DFT (72 atoms): 93 s on one shared H100.", "relaxations with a learned potential, and not DFT, 2 runs (72 to 73 atoms): 2 s each on one shared H100.", "rev-vdW-DF2 relaxation of a slab in our DFT code, 9 runs (72 to 73 atoms): 51 to 358 s each on 16 vCPUs (AMD EPYC, Intel Xeon).", "rev-vdW-DF2 single point on a slab in our DFT code, with a search for lower electronic states, 3 runs (72 to 73 atoms): 19 to 220 s each on 16 vCPUs (AMD EPYC).", "a search for a fragment's poses with the learned potential PET-MAD (65 atoms): 36 s on 16 vCPUs (AMD EPYC).", "a search for a fragment's poses among spectators with the learned potential PET-MAD (73 atoms): 293 s on 16 vCPUs (Intel Xeon).", "r²SCAN+rVV10 single point on a slab in our DFT code, with a search for lower electronic states, 2 runs (72 to 73 atoms): 78 to 115 s each on 16 vCPUs (AMD EPYC).", "optB88-vdW single point on a slab in our DFT code, with a search for lower electronic states, 2 runs (72 to 73 atoms): 40 to 65 s each on 16 vCPUs (AMD EPYC, Intel Xeon).", "RPBE single point on a slab in our DFT code, with a search for lower electronic states, 2 runs (72 to 73 atoms): 35 to 43 s each on 16 vCPUs (AMD EPYC, Intel Xeon).", "rev-vdW-DF2 force constants of an adsorbate by finite differences in our DFT code (73 atoms): 66 s on 16 vCPUs (AMD EPYC)."]}